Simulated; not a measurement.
{"material": "Zr₂Ni on c-BN(001)", "family": "contacts to nitride semiconductors", "design": {"semiconductor": "c-BN", "face": "(001)", "contact": "Zr2Ni"}, "name": "Zr₂Ni on c-BN(001)", "semiconductor": "c-BN", "semiconductor_face": "(001)", "contact": "Zr2Ni", "contact_structure": "relaxed from COD 1539772", "contact_space_group": "I4/mcm", "spin": "none, so any magnetic order is left out", "terminating_element": null, "segregated_element": null, "method": "Periodic cells of alternating semiconductor and contact, each with two interfaces and its own orientation of the contact, which takes the strain. The learned potential PET-MAD chose each cell's endings and arrangement. Our DFT code then relaxed all but the semiconductor's middle in r²SCAN (PAW, 480 eV). A barrier joins r²SCAN's Fermi level to the bulk's HSE06 band edges through the electrostatic potential in that middle, with spin–orbit coupling in the valence edge. It and the interface energy are means of the cell's two interfaces. The interface energy is against the bulk semiconductor and the strained contact, whose strain energy is the learned potential's, at the chemical potentials given, which are in the middle of any range that is left free, and against the pure element for any added atoms. That with no reservoir has each cell at the potentials that favour it least, of those that the two crystals allow. A relaxation has settled once its forces are under 0.12 eV/Å and the next step promises under 0.03 eV, or once they are under 0.35 eV/Å and two steps have gained under 0.03 eV.", "check_against_measurements": {"summary": "This method failed its comparison with measurements on such contacts. Against published electron barriers of 13 contacts on GaN and AlN, it was 1.16 eV off (root mean square), though studies of n-type and p-type layers differ by more than that among themselves. Within one study, the difference between two contacts was 1.00 eV off, which is worse than the 0.42 eV of predicting none. AlGaN₂, BN, most compounds and interface energies are unchecked. That comparison came before the search was made to favour stoichiometric faces, and a rerun of most of its cases was still worse than predicting none. The calculated gaps of GaN and AlN are 3.15 and 5.61 eV, against a measured 3.43 (Liu et al., MRS Proceedings) and 6.02 (Physical Review B 82, 075208, 2010). So these values are this method's, and aren't known to be a real contact's.", "properties": {}}, "notes": ["every interface is clean and at 0 K; the search lets the outer 3 to 4 Å of each crystal mix, which for a reactive metal can take up most or all of the contact, as that may be only 11 Å thick", "the search is short and can miss the lowest arrangement, and the barriers have no image lowering or band bending", "the k-mesh is shifted to leave out the zone's centre, so states at a band's very edge aren't sampled; a negative barrier means that the Fermi level lies in the band, and its size is rough", "VASP supplied the band edges' small steps from the k-mesh to the true extrema, and the spin–orbit shift", "in choosing the cells, any more or less N than a stoichiometric face has was priced at whichever end of the semiconductor's range of chemical potentials favours it least"], "electron_barrier_eV": 3.46, "hole_barrier_eV": 2.33, "hse06_band_gap_eV": 5.78, "interface_energy_J_per_m2": 2.74, "interface_energy_with_no_reservoir_J_per_m2": 2.91, "values_are": "means over the cells", "cells_without_a_result": 0, "barrier_standard_error_eV": 0.24, "barrier_standard_error_is": "from the difference between a cell's two interfaces", "chemical_potentials_against_the_elements_eV": {"B": -1.32, "N": -1.32, "Zr": -0.23, "Ni": -0.47}, "cells": [{"contact_face": "(101)", "contact_strains_percent": [0.0, -3.1], "area_angstrom2": 52.2, "formula": "B64N65Ni14Zr24", "electron_barrier_eV": 3.62, "hole_barrier_eV": 2.16, "interface_energy_J_per_m2": 2.52, "k_mesh": [6, 4, 1], "largest_force_eV_per_angstrom": 0.341, "relaxation_settled": true, "thickest_mixed_layer_angstrom": 0.3, "contact_atoms": 38, "contact_atoms_over_3.6_angstrom_from_the_semiconductors": 20, "structure_from_the_learned_potential": {"lattice_angstrom": [[-5.11, 0.0, 0.0], [-2.555, -10.22, 0.0], [1.343, -2.273, 27.964]], "species": ["Zr", "Zr", "Ni", "Ni", "Zr", "Zr", "Ni", "Ni", "Ni", "N", "Zr", "Zr", "Zr", "Zr", "B", "B", "B", "B", "N", "N", "N", "N", "N", "N", "N", "N", "B", "B", "B", "B", "B", "B", "B", "B", "N", "N", "N", "N", "N", "N", "N", "N", "B", "B", "B", "B", "B", "B", "B", "B", "N", "N", "N", "N", "N", "N", "N", "N", "B", "B", "B", "B", "B", "B", "B", "B", "N", "N", "N", "N", "N", "N", "N", "N", "B", "B", "B", "B", "B", "B", "B", "B", "N", "N", "N", "N", "N", "N", "N", "N", "B", "B", "B", "B", "B", "B", "B", "B", "N", "N", "N", "N", "N", "N", "N", "N", "B", "B", "B", "B", "B", "B", "B", "B", "N", "N", "N", "N", "N", "N", "N", "N", "B", "B", "B", "B", "B", "B", "B", "B", "N", "N", "N", "N", "N", "N", "N", "N", "B", "B", "B", "B", "Zr", "Zr", "Ni", "Ni", "Ni", "Zr", "Zr", "Zr", "Zr", "Ni", "Ni", "Zr", "Zr", "Zr", "Zr", "Ni", "Ni", "Zr", "Zr", "Zr", "Zr", "Ni", "Ni", "Zr", "Zr"], "cartesian_positions_angstrom": [[-4.416, -6.062, -11.296], [-3.33, -1.011, -11.238], [-0.776, -0.164, -10.905], [-1.772, -5.452, -10.949], [-0.623, -2.993, -10.421], [-2.161, -8.039, -10.244], [-3.287, -3.708, -10.165], [-5.11, -9.944, -9.14], [-5.134, -5.177, -9.058], [-5.628, -2.29, -8.39], [-2.534, -5.455, -8.2], [-5.157, -0.052, -8.117], [-5.009, -7.64, -8.088], [-2.682, -2.309, -8.122], [-2.526, -7.705, -7.232], [-5.11, -5.146, -7.135], [-5.115, -10.15, -7.129], [-5.254, -2.544, -7.052], [-2.571, -3.829, -6.44], [-5.116, -3.842, -6.356], [-2.548, -8.93, -6.347], [-2.543, -6.491, -6.293], [-5.108, -8.936, -6.287], [-5.1, -6.327, -6.263], [-5.1, -1.334, -6.246], [-2.558, -1.168, -6.278], [-3.781, -3.84, -5.471], [-1.354, -3.846, -5.47], [-6.386, -8.936, -5.413], [-3.823, -8.933, -5.416], [-6.387, -6.403, -5.4], [-3.816, -6.399, -5.401], [-1.286, -1.257, -5.378], [-3.834, -1.26, -5.377], [-1.299, -5.103, -4.524], [-3.815, -5.104, -4.522], [-1.296, -2.566, -4.524], [-3.819, -2.563, -4.517], [-3.833, -7.669, -4.495], [-3.819, -10.208, -4.496], [-6.378, -7.671, -4.494], [-6.4, -10.211, -4.491], [-5.109, -10.214, -3.601], [-5.106, -7.669, -3.6], [-5.11, -5.103, -3.624], [-2.554, -10.214, -3.593], [-2.552, -7.666, -3.601], [-2.556, -5.105, -3.609], [-2.556, -2.562, -3.608], [-5.112, -2.565, -3.619], [-5.11, -8.942, -2.71], [-5.11, -6.387, -2.71], [-5.11, -3.832, -2.71], [-2.555, -8.942, -2.71], [-2.555, -6.387, -2.71], [-2.555, -3.832, -2.71], [-2.555, -1.278, -2.71], [-5.11, -1.278, -2.71], [-1.278, -1.278, -1.807], [-3.832, -8.942, -1.807], [-3.832, -6.387, -1.807], [-3.832, -1.278, -1.807], [-6.387, -8.942, -1.807], [-6.387, -6.387, -1.807], [-1.278, -3.832, -1.807], [-3.832, -3.832, -1.807], [-1.278, 0.0, -0.903], [-3.832, -7.665, -0.903], [-3.832, -5.11, -0.903], [-3.832, 0.0, -0.903], [-6.387, -7.665, -0.903], [-6.387, -5.11, -0.903], [-1.278, -2.555, -0.903], [-3.832, -2.555, -0.903], [-5.11, -2.555, 0.0], [0.0, 0.0, 0.0], [-2.555, -7.665, 0.0], [-2.555, -2.555, 0.0], [-2.555, 0.0, 0.0], [-5.11, -7.665, 0.0], [-5.11, -5.11, 0.0], [-2.555, -5.11, 0.0], [-5.11, -1.278, 0.903], [-2.555, -8.942, 0.903], [-2.555, -6.387, 0.903], [-2.555, -1.278, 0.903], [-5.11, -8.942, 0.903], [-5.11, -6.387, 0.903], [-5.11, -3.832, 0.903], [-2.555, -3.832, 0.903], [-3.832, -3.832, 1.807], [-3.832, -1.278, 1.807], [-6.387, -8.942, 1.807], [-1.278, -3.832, 1.807], [-1.278, -1.278, 1.807], [-3.832, -8.942, 1.807], [-3.832, -6.387, 1.807], [-6.387, -6.387, 1.807], [-3.832, -2.555, 2.71], [-3.832, 0.0, 2.71], [-6.387, -7.665, 2.71], [-1.278, -2.555, 2.71], [-1.278, 0.0, 2.71], [-3.832, -7.665, 2.71], [-3.832, -5.11, 2.71], [-6.387, -5.11, 2.71], [-2.553, -5.114, 3.608], [-2.556, -2.546, 3.611], [-2.561, -0.006, 3.612], [-5.11, -5.118, 3.602], [-5.108, -2.551, 3.605], [0.007, -0.016, 3.607], [-2.547, -7.651, 3.604], [-5.115, -7.66, 3.61], [-2.538, -8.94, 4.482], [-5.11, -3.84, 4.491], [-2.556, -3.831, 4.499], [-5.116, -8.945, 4.506], [-5.114, -6.39, 4.52], [-5.11, -1.285, 4.522], [-2.551, -6.378, 4.525], [-2.566, -1.276, 4.537], [-3.815, -8.945, 5.344], [-3.835, -3.831, 5.376], [-1.274, -3.835, 5.381], [-6.391, -8.927, 5.417], [-3.837, -6.39, 5.425], [-1.298, -1.282, 5.449], [-6.384, -6.377, 5.466], [-3.826, -1.271, 5.468], [-3.793, -7.697, 6.257], [-3.787, -10.198, 6.284], [-1.257, -2.583, 6.299], [-3.861, -5.088, 6.31], [-3.894, -2.559, 6.336], [-6.347, -5.091, 6.334], [-6.414, -7.658, 6.371], [-6.426, -10.212, 6.369], [-5.149, -2.78, 7.099], [-2.588, -9.99, 7.105], [-2.593, -7.771, 7.133], [-5.092, -4.911, 7.127], [-4.961, -8.988, 7.67], [-2.586, -3.771, 7.695], [-3.685, -6.215, 8.192], [-5.282, -3.762, 8.813], [-2.497, -8.874, 8.812], [-6.208, -6.391, 8.896], [-4.291, -1.142, 9.08], [-1.792, -1.952, 10.48], [-3.463, -7.048, 10.541], [-1.758, -4.658, 10.703], [-3.263, -9.852, 10.878], [-5.794, -9.045, 11.018], [-4.264, -3.913, 11.14], [-5.808, -6.363, 12.477], [-4.406, -1.23, 12.551], [-1.909, -0.55, 12.943], [-3.186, -5.639, 12.864], [-3.195, -8.419, 13.235], [-1.811, -3.24, 13.265], [-5.76, -9.068, 14.712], [-4.408, -3.906, 14.634], [-3.176, -1.501, 15.087], [-4.36, -6.64, 14.916], [-0.649, -0.846, 15.416], [-1.789, -5.94, 15.24]]}, "structure_relaxed_in_r2scan": {"lattice_angstrom": [[-5.11, 0.0, 0.0], [-2.555, -10.22, 0.0], [1.351, -2.37, 27.915]], "species": ["Zr", "Zr", "Ni", "Ni", "Zr", "Zr", "Ni", "Ni", "Ni", "N", "Zr", "Zr", "Zr", "Zr", "B", "B", "B", "B", "N", "N", "N", "N", "N", "N", "N", "N", "B", "B", "B", "B", "B", "B", "B", "B", "N", "N", "N", "N", "N", "N", "N", "N", "B", "B", "B", "B", "B", "B", "B", "B", "N", "N", "N", "N", "N", "N", "N", "N", "B", "B", "B", "B", "B", "B", "B", "B", "N", "N", "N", "N", "N", "N", "N", "N", "B", "B", "B", "B", "B", "B", "B", "B", "N", "N", "N", "N", "N", "N", "N", "N", "B", "B", "B", "B", "B", "B", "B", "B", "N", "N", "N", "N", "N", "N", "N", "N", "B", "B", "B", "B", "B", "B", "B", "B", "N", "N", "N", "N", "N", "N", "N", "N", "B", "B", "B", "B", "B", "B", "B", "B", "N", "N", "N", "N", "N", "N", "N", "N", "B", "B", "B", "B", "Zr", "Zr", "Ni", "Ni", "Ni", "Zr", "Zr", "Zr", "Zr", "Ni", "Ni", "Zr", "Zr", "Zr", "Zr", "Ni", "Ni", "Zr", "Zr", "Zr", "Zr", "Ni", "Ni", "Zr", "Zr"], "cartesian_positions_angstrom": [[-4.451, -5.894, -11.165], [-3.385, -0.907, -11.216], [-0.827, -0.1, -10.912], [-1.801, -5.395, -10.851], [-0.653, -2.857, -10.461], [-2.294, -7.987, -10.189], [-3.28, -3.598, -10.154], [-5.108, -9.945, -9.106], [-5.019, -4.913, -8.958], [-5.663, -2.332, -8.358], [-2.485, -5.481, -8.184], [-5.174, -0.084, -8.134], [-5.031, -7.627, -8.115], [-2.725, -2.347, -8.077], [-2.512, -7.711, -7.201], [-5.084, -5.139, -7.084], [-5.1, -10.155, -7.116], [-5.281, -2.561, -7.026], [-2.567, -3.836, -6.428], [-5.116, -3.84, -6.314], [-2.549, -8.946, -6.361], [-2.541, -6.484, -6.309], [-5.106, -8.937, -6.304], [-5.085, -6.339, -6.278], [-5.1, -1.342, -6.252], [-2.554, -1.169, -6.291], [-3.775, -3.84, -5.457], [-1.352, -3.841, -5.454], [-6.383, -8.938, -5.431], [-3.824, -8.935, -5.428], [-6.38, -6.403, -5.415], [-3.803, -6.407, -5.409], [-1.289, -1.254, -5.386], [-3.836, -1.263, -5.386], [-1.296, -5.109, -4.526], [-3.814, -5.11, -4.526], [-1.302, -2.558, -4.514], [-3.815, -2.559, -4.515], [-3.83, -7.673, -4.506], [-3.822, -10.208, -4.499], [-6.38, -7.669, -4.51], [-6.396, -10.209, -4.5], [-5.113, -10.214, -3.605], [-5.104, -7.67, -3.61], [-5.105, -5.108, -3.626], [-2.555, -10.214, -3.601], [-2.55, -7.666, -3.609], [-2.554, -5.111, -3.611], [-2.56, -2.558, -3.601], [-5.112, -2.561, -3.619], [-5.11, -8.942, -2.71], [-5.11, -6.387, -2.71], [-5.11, -3.832, -2.71], [-2.555, -8.942, -2.71], [-2.555, -6.387, -2.71], [-2.555, -3.832, -2.71], [-2.555, -1.278, -2.71], [-5.11, -1.278, -2.71], [-1.278, -1.278, -1.807], [-3.832, -8.942, -1.807], [-3.832, -6.387, -1.807], [-3.832, -1.278, -1.807], [-6.387, -8.942, -1.807], [-6.387, -6.387, -1.807], [-1.278, -3.832, -1.807], [-3.832, -3.832, -1.807], [-1.278, 0.0, -0.903], [-3.832, -7.665, -0.903], [-3.832, -5.11, -0.903], [-3.832, 0.0, -0.903], [-6.387, -7.665, -0.903], [-6.387, -5.11, -0.903], [-1.278, -2.555, -0.903], [-3.832, -2.555, -0.903], [-5.11, -2.555, 0.0], [0.0, 0.0, 0.0], [-2.555, -7.665, 0.0], [-2.555, -2.555, 0.0], [-2.555, 0.0, 0.0], [-5.11, -7.665, 0.0], [-5.11, -5.11, 0.0], [-2.555, -5.11, 0.0], [-5.11, -1.278, 0.903], [-2.555, -8.942, 0.903], [-2.555, -6.387, 0.903], [-2.555, -1.278, 0.903], [-5.11, -8.942, 0.903], [-5.11, -6.387, 0.903], [-5.11, -3.832, 0.903], [-2.555, -3.832, 0.903], [-3.832, -3.832, 1.807], [-3.832, -1.278, 1.807], [-6.387, -8.942, 1.807], [-1.278, -3.832, 1.807], [-1.278, -1.278, 1.807], [-3.832, -8.942, 1.807], [-3.832, -6.387, 1.807], [-6.387, -6.387, 1.807], [-3.832, -2.555, 2.71], [-3.832, 0.0, 2.71], [-6.387, -7.665, 2.71], [-1.278, -2.555, 2.71], [-1.278, 0.0, 2.71], [-3.832, -7.665, 2.71], [-3.832, -5.11, 2.71], [-6.387, -5.11, 2.71], [-2.551, -5.109, 3.616], [-2.556, -2.542, 3.611], [-2.562, -0.009, 3.62], [-5.112, -5.121, 3.608], [-5.109, -2.547, 3.606], [0.007, -0.006, 3.605], [-2.548, -7.648, 3.608], [-5.114, -7.659, 3.613], [-2.542, -8.937, 4.482], [-5.112, -3.837, 4.486], [-2.55, -3.823, 4.507], [-5.117, -8.942, 4.511], [-5.11, -6.393, 4.528], [-5.108, -1.275, 4.513], [-2.544, -6.374, 4.533], [-2.565, -1.28, 4.542], [-3.812, -8.939, 5.348], [-3.841, -3.82, 5.375], [-1.266, -3.83, 5.397], [-6.401, -8.934, 5.42], [-3.831, -6.39, 5.424], [-1.293, -1.29, 5.446], [-6.377, -6.382, 5.474], [-3.831, -1.272, 5.467], [-3.784, -7.688, 6.264], [-3.793, -10.207, 6.271], [-1.258, -2.577, 6.308], [-3.861, -5.087, 6.296], [-3.886, -2.544, 6.336], [-6.34, -5.107, 6.358], [-6.414, -7.658, 6.374], [-6.426, -10.219, 6.375], [-5.142, -2.721, 7.116], [-2.6, -10.06, 7.106], [-2.586, -7.747, 7.136], [-5.08, -4.942, 7.129], [-4.954, -8.979, 7.61], [-2.611, -3.765, 7.639], [-3.732, -6.225, 8.21], [-5.264, -3.783, 8.812], [-2.53, -8.864, 8.812], [-6.256, -6.4, 8.92], [-4.342, -1.1, 9.128], [-1.824, -1.961, 10.496], [-3.527, -7.036, 10.52], [-1.799, -4.647, 10.732], [-3.337, -9.839, 10.869], [-5.831, -9.004, 11.072], [-4.33, -3.859, 11.161], [-5.852, -6.327, 12.491], [-4.5, -1.185, 12.594], [-1.991, -0.478, 12.987], [-3.244, -5.592, 12.83], [-3.247, -8.349, 13.217], [-1.868, -3.162, 13.27], [-5.823, -9.009, 14.754], [-4.455, -3.88, 14.6], [-3.246, -1.47, 15.057], [-4.402, -6.624, 14.93], [-0.763, -0.736, 15.555], [-1.826, -5.876, 15.224]]}}, {"contact_face": "(310)", "contact_strains_percent": [-0.1, -2.5], "area_angstrom2": 52.2, "formula": "B76N76Ni12Zr24", "electron_barrier_eV": 3.29, "hole_barrier_eV": 2.5, "interface_energy_J_per_m2": 2.96, "rough_electron_barriers_at_the_semiconductors_upper_and_lower_faces_from_the_field_in_its_middle_eV": [3.77, 2.8], "k_mesh": [6, 4, 1], "largest_force_eV_per_angstrom": 0.255, "relaxation_settled": true, "thickest_mixed_layer_angstrom": 0.0, "contact_atoms": 36, "contact_atoms_over_3.6_angstrom_from_the_semiconductors": 20, "structure_from_the_learned_potential": {"lattice_angstrom": [[-5.11, 0.0, 0.0], [-2.555, -10.22, 0.0], [-1.236, -3.914, 30.127]], "species": ["Zr", "Zr", "Ni", "Ni", "Zr", "Zr", "Zr", "Zr", "Zr", "Zr", "Ni", "Ni", "N", "N", "N", "N", "B", "B", "B", "B", "B", "B", "B", "B", "N", "N", "N", "N", "N", "N", "N", "N", "B", "B", "B", "B", "B", "B", "B", "B", "N", "N", "N", "N", "N", "N", "N", "N", "B", "B", "B", "B", "B", "B", "B", "B", "N", "N", "N", "N", "N", "N", "N", "N", "B", "B", "B", "B", "B", "B", "B", "B", "N", "N", "N", "N", "N", "N", "N", "N", "B", "B", "B", "B", "B", "B", "B", "B", "N", "N", "N", "N", "N", "N", "N", "N", "B", "B", "B", "B", "B", "B", "B", "B", "N", "N", "N", "N", "N", "N", "N", "N", "B", "B", "B", "B", "B", "B", "B", "B", "N", "N", "N", "N", "N", "N", "N", "N", "B", "B", "B", "B", "B", "B", "B", "B", "N", "N", "N", "N", "N", "N", "N", "N", "B", "B", "B", "B", "B", "B", "B", "B", "N", "N", "N", "N", "N", "N", "N", "N", "B", "B", "B", "B", "Zr", "Zr", "Zr", "Ni", "Ni", "Zr", "Zr", "Zr", "Ni", "Ni", "Zr", "Zr", "Zr", "Zr", "Ni", "Ni", "Zr", "Zr", "Zr", "Zr", "Ni", "Ni", "Zr", "Zr"], "cartesian_positions_angstrom": [[-2.594, -1.627, -11.821], [-5.133, -8.595, -11.763], [-1.3, -4.191, -11.464], [-3.913, -4.204, -11.465], [-2.597, -6.659, -11.2], [-2.57, -9.833, -10.901], [-5.15, -2.36, -9.891], [-5.156, -6.045, -9.518], [-2.605, -3.994, -9.266], [-2.611, -0.587, -9.075], [-3.794, -8.045, -8.917], [-6.438, -8.196, -8.9], [-7.446, -10.136, -8.761], [-1.334, -2.423, -8.132], [-3.803, -2.47, -8.124], [-6.39, -5.157, -8.057], [-2.889, -10.199, -7.298], [-5.106, -7.715, -7.267], [-2.551, -7.699, -7.268], [-5.117, -2.505, -7.267], [-2.555, -2.507, -7.218], [-5.234, -5.108, -7.139], [-2.392, -5.153, -7.098], [-4.708, -10.182, -6.953], [-5.107, -6.417, -6.339], [-2.572, -8.937, -6.349], [-2.559, -6.433, -6.337], [-5.122, -1.26, -6.344], [-5.1, -3.816, -6.338], [-2.56, -3.833, -6.303], [-5.101, -8.925, -6.281], [-2.561, -1.257, -6.269], [-3.836, -6.401, -5.416], [-6.395, -8.952, -5.414], [-3.85, -1.253, -5.415], [-3.838, -3.83, -5.411], [-6.379, -6.42, -5.396], [-1.264, -3.825, -5.399], [-3.805, -8.915, -5.371], [-1.247, -1.284, -5.386], [-3.832, -5.111, -4.525], [-6.378, -5.117, -4.534], [-6.392, -7.673, -4.508], [-3.838, -2.555, -4.522], [-3.83, -7.657, -4.497], [-6.396, -10.218, -4.512], [-1.267, -2.556, -4.508], [-3.822, -10.219, -4.51], [-5.108, -10.217, -3.609], [-5.111, -7.662, -3.6], [-5.105, -5.116, -3.613], [-2.553, -10.218, -3.604], [-2.553, -7.66, -3.599], [-2.549, -5.113, -3.616], [-2.556, -2.555, -3.609], [-5.099, -2.554, -3.601], [-5.11, -8.942, -2.71], [-5.11, -6.387, -2.71], [-5.11, -3.832, -2.71], [-2.555, -8.942, -2.71], [-2.555, -6.387, -2.71], [-2.555, -3.832, -2.71], [-2.555, -1.278, -2.71], [-5.11, -1.278, -2.71], [-1.278, -1.278, -1.807], [-3.832, -8.942, -1.807], [-3.832, -6.387, -1.807], [-3.832, -1.278, -1.807], [-6.387, -8.942, -1.807], [-6.387, -6.387, -1.807], [-1.278, -3.832, -1.807], [-3.832, -3.832, -1.807], [-1.278, 0.0, -0.903], [-3.832, -7.665, -0.903], [-3.832, -5.11, -0.903], [-3.832, 0.0, -0.903], [-6.387, -7.665, -0.903], [-6.387, -5.11, -0.903], [-1.278, -2.555, -0.903], [-3.832, -2.555, -0.903], [-5.11, -2.555, 0.0], [0.0, 0.0, 0.0], [-2.555, -7.665, 0.0], [-2.555, -2.555, 0.0], [-2.555, 0.0, 0.0], [-5.11, -7.665, 0.0], [-5.11, -5.11, 0.0], [-2.555, -5.11, 0.0], [-5.11, -1.278, 0.903], [-2.555, -8.942, 0.903], [-2.555, -6.387, 0.903], [-2.555, -1.278, 0.903], [-5.11, -8.942, 0.903], [-5.11, -6.387, 0.903], [-5.11, -3.832, 0.903], [-2.555, -3.832, 0.903], [-3.832, -3.832, 1.807], [-3.832, -1.278, 1.807], [-6.387, -8.942, 1.807], [-1.278, -3.832, 1.807], [-1.278, -1.278, 1.807], [-3.832, -8.942, 1.807], [-3.832, -6.387, 1.807], [-6.387, -6.387, 1.807], [-3.832, -2.555, 2.71], [-3.832, 0.0, 2.71], [-6.387, -7.665, 2.71], [-1.278, -2.555, 2.71], [-1.278, 0.0, 2.71], [-3.832, -7.665, 2.71], [-3.832, -5.11, 2.71], [-6.387, -5.11, 2.71], [-2.556, -5.107, 3.61], [-2.556, -2.556, 3.605], [-2.553, -0.004, 3.61], [-5.107, -5.107, 3.606], [-5.107, -2.557, 3.608], [0.0, -0.002, 3.606], [-2.554, -7.663, 3.6], [-5.11, -7.665, 3.602], [-2.558, -8.942, 4.497], [-5.111, -8.943, 4.502], [-5.116, -6.384, 4.501], [-2.55, -1.289, 4.514], [-2.558, -6.386, 4.505], [-5.11, -1.283, 4.514], [-5.111, -3.83, 4.518], [-2.56, -3.824, 4.514], [-6.39, -8.942, 5.391], [-3.832, -8.946, 5.393], [-3.837, -6.383, 5.399], [-3.827, -1.292, 5.413], [-6.39, -6.384, 5.405], [-1.282, -3.83, 5.416], [-1.275, -1.275, 5.423], [-3.832, -3.827, 5.422], [-6.393, -7.667, 6.279], [-3.836, -7.666, 6.282], [-3.83, -0.008, 6.283], [-3.83, -10.215, 6.303], [-1.279, -5.094, 6.307], [-3.839, -5.116, 6.306], [-3.833, -2.557, 6.338], [-1.282, -2.556, 6.341], [-5.096, -7.673, 7.18], [-2.576, -7.67, 7.179], [-7.654, -10.196, 7.192], [-5.113, -10.203, 7.193], [-2.559, -5.11, 7.218], [-5.113, -5.117, 7.222], [-5.132, -2.563, 7.26], [-2.535, -2.563, 7.26], [-5.141, -8.944, 8.064], [-2.517, -8.937, 8.066], [-2.524, -6.4, 8.081], [-5.146, -6.405, 8.083], [-5.086, -1.235, 8.13], [-2.581, -1.238, 8.135], [-2.597, -3.846, 8.155], [-5.082, -3.85, 8.152], [-3.836, -1.277, 8.828], [-6.384, -8.635, 8.861], [-6.389, -6.74, 8.892], [-3.84, -3.825, 9.05], [-3.823, -9.823, 9.616], [-3.839, -6.4, 9.846], [-1.285, -4.268, 9.918], [-5.101, -1.951, 10.189], [-2.557, -1.945, 10.188], [-6.391, -7.679, 11.133], [-3.832, -3.623, 11.79], [-3.828, -0.235, 11.948], [-5.086, -5.912, 12.371], [-2.582, -5.91, 12.372], [-3.831, -8.476, 12.696], [-1.273, -1.638, 12.594], [-1.274, -4.289, 14.011], [-6.387, -7.783, 14.281], [-2.554, -10.16, 14.443], [-5.098, -10.159, 14.444], [-3.828, -2.324, 14.663], [-3.83, -5.718, 14.804], [-3.832, -8.382, 16.244], [-1.273, -1.603, 16.23], [-2.534, -3.931, 16.521], [-5.112, -3.926, 16.524], [-6.384, -6.295, 16.866], [-6.391, -9.855, 16.97]]}, "structure_relaxed_in_r2scan": {"lattice_angstrom": [[-5.11, 0.0, 0.0], [-2.555, -10.22, 0.0], [-1.211, -3.789, 30.012]], "species": ["Zr", "Zr", "Ni", "Ni", "Zr", "Zr", "Zr", "Zr", "Zr", "Zr", "Ni", "Ni", "N", "N", "N", "N", "B", "B", "B", "B", "B", "B", "B", "B", "N", "N", "N", "N", "N", "N", "N", "N", "B", "B", "B", "B", "B", "B", "B", "B", "N", "N", "N", "N", "N", "N", "N", "N", "B", "B", "B", "B", "B", "B", "B", "B", "N", "N", "N", "N", "N", "N", "N", "N", "B", "B", "B", "B", "B", "B", "B", "B", "N", "N", "N", "N", "N", "N", "N", "N", "B", "B", "B", "B", "B", "B", "B", "B", "N", "N", "N", "N", "N", "N", "N", "N", "B", "B", "B", "B", "B", "B", "B", "B", "N", "N", "N", "N", "N", "N", "N", "N", "B", "B", "B", "B", "B", "B", "B", "B", "N", "N", "N", "N", "N", "N", "N", "N", "B", "B", "B", "B", "B", "B", "B", "B", "N", "N", "N", "N", "N", "N", "N", "N", "B", "B", "B", "B", "B", "B", "B", "B", "N", "N", "N", "N", "N", "N", "N", "N", "B", "B", "B", "B", "Zr", "Zr", "Zr", "Ni", "Ni", "Zr", "Zr", "Zr", "Ni", "Ni", "Zr", "Zr", "Zr", "Zr", "Ni", "Ni", "Zr", "Zr", "Zr", "Zr", "Ni", "Ni", "Zr", "Zr"], "cartesian_positions_angstrom": [[-2.613, -1.698, -11.83], [-5.161, -8.635, -11.739], [-1.316, -4.26, -11.427], [-3.944, -4.292, -11.398], [-2.596, -6.734, -11.167], [-2.598, -9.875, -10.909], [-5.156, -2.401, -9.9], [-5.182, -6.079, -9.528], [-2.581, -3.983, -9.246], [-2.684, -0.604, -9.037], [-3.82, -8.07, -8.926], [-6.437, -8.196, -8.955], [-7.387, -10.207, -8.744], [-1.341, -2.436, -8.128], [-3.828, -2.512, -8.122], [-6.388, -5.145, -8.066], [-2.866, -10.225, -7.302], [-5.098, -7.706, -7.281], [-2.571, -7.706, -7.282], [-5.125, -2.518, -7.262], [-2.569, -2.517, -7.213], [-5.204, -5.103, -7.149], [-2.465, -5.159, -7.132], [-4.682, -10.173, -6.928], [-5.1, -6.414, -6.345], [-2.562, -8.949, -6.36], [-2.564, -6.43, -6.345], [-5.121, -1.27, -6.333], [-5.11, -3.822, -6.331], [-2.561, -3.832, -6.304], [-5.105, -8.919, -6.293], [-2.574, -1.247, -6.284], [-3.837, -6.403, -5.432], [-6.4, -8.949, -5.433], [-3.853, -1.249, -5.42], [-3.839, -3.833, -5.416], [-6.385, -6.425, -5.425], [-1.276, -3.832, -5.412], [-3.798, -8.909, -5.389], [-1.251, -1.288, -5.389], [-3.834, -5.12, -4.524], [-6.383, -5.125, -4.532], [-6.391, -7.673, -4.514], [-3.84, -2.55, -4.518], [-3.827, -7.657, -4.501], [-6.396, -10.211, -4.511], [-1.276, -2.56, -4.508], [-3.823, -10.211, -4.503], [-5.11, -10.218, -3.606], [-5.113, -7.666, -3.606], [-5.107, -5.116, -3.617], [-2.553, -10.215, -3.599], [-2.55, -7.663, -3.603], [-2.556, -5.114, -3.62], [-2.559, -2.553, -3.61], [-5.107, -2.556, -3.604], [-5.11, -8.942, -2.71], [-5.11, -6.387, -2.71], [-5.11, -3.832, -2.71], [-2.555, -8.942, -2.71], [-2.555, -6.387, -2.71], [-2.555, -3.832, -2.71], [-2.555, -1.278, -2.71], [-5.11, -1.278, -2.71], [-1.278, -1.278, -1.807], [-3.832, -8.942, -1.807], [-3.832, -6.387, -1.807], [-3.832, -1.278, -1.807], [-6.387, -8.942, -1.807], [-6.387, -6.387, -1.807], [-1.278, -3.832, -1.807], [-3.832, -3.832, -1.807], [-1.278, 0.0, -0.903], [-3.832, -7.665, -0.903], [-3.832, -5.11, -0.903], [-3.832, 0.0, -0.903], [-6.387, -7.665, -0.903], [-6.387, -5.11, -0.903], [-1.278, -2.555, -0.903], [-3.832, -2.555, -0.903], [-5.11, -2.555, 0.0], [0.0, 0.0, 0.0], [-2.555, -7.665, 0.0], [-2.555, -2.555, 0.0], [-2.555, 0.0, 0.0], [-5.11, -7.665, 0.0], [-5.11, -5.11, 0.0], [-2.555, -5.11, 0.0], [-5.11, -1.278, 0.903], [-2.555, -8.942, 0.903], [-2.555, -6.387, 0.903], [-2.555, -1.278, 0.903], [-5.11, -8.942, 0.903], [-5.11, -6.387, 0.903], [-5.11, -3.832, 0.903], [-2.555, -3.832, 0.903], [-3.832, -3.832, 1.807], [-3.832, -1.278, 1.807], [-6.387, -8.942, 1.807], [-1.278, -3.832, 1.807], [-1.278, -1.278, 1.807], [-3.832, -8.942, 1.807], [-3.832, -6.387, 1.807], [-6.387, -6.387, 1.807], [-3.832, -2.555, 2.71], [-3.832, 0.0, 2.71], [-6.387, -7.665, 2.71], [-1.278, -2.555, 2.71], [-1.278, 0.0, 2.71], [-3.832, -7.665, 2.71], [-3.832, -5.11, 2.71], [-6.387, -5.11, 2.71], [-2.555, -5.108, 3.618], [-2.555, -2.556, 3.616], [-2.554, -0.004, 3.612], [-5.11, -5.11, 3.618], [-5.11, -2.554, 3.617], [-0.001, -0.001, 3.613], [-2.556, -7.666, 3.61], [-5.11, -7.667, 3.61], [-2.556, -8.944, 4.503], [-5.112, -8.946, 4.502], [-5.109, -6.389, 4.506], [-2.554, -1.284, 4.513], [-2.558, -6.386, 4.508], [-5.114, -1.282, 4.515], [-5.111, -3.828, 4.517], [-2.556, -3.828, 4.52], [-6.388, -8.94, 5.399], [-3.834, -8.945, 5.396], [-3.834, -6.381, 5.411], [-3.832, -1.29, 5.415], [-6.387, -6.38, 5.408], [-1.277, -3.831, 5.428], [-1.28, -1.282, 5.424], [-3.836, -3.832, 5.433], [-6.388, -7.663, 6.285], [-3.834, -7.669, 6.291], [-3.833, -0.007, 6.28], [-3.831, -10.218, 6.305], [-1.279, -5.096, 6.322], [-3.832, -5.12, 6.33], [-3.831, -2.553, 6.338], [-1.278, -2.554, 6.351], [-5.086, -7.677, 7.196], [-2.581, -7.676, 7.195], [-7.654, -10.202, 7.193], [-5.12, -10.201, 7.193], [-2.551, -5.117, 7.24], [-5.116, -5.117, 7.238], [-5.123, -2.556, 7.263], [-2.541, -2.553, 7.265], [-5.148, -8.945, 8.079], [-2.517, -8.943, 8.076], [-2.516, -6.41, 8.097], [-5.151, -6.41, 8.093], [-5.077, -1.233, 8.141], [-2.589, -1.231, 8.142], [-2.597, -3.838, 8.147], [-5.071, -3.839, 8.149], [-3.833, -1.213, 8.865], [-6.389, -8.73, 8.886], [-6.387, -6.73, 8.906], [-3.833, -3.824, 9.042], [-3.826, -9.917, 9.571], [-3.841, -6.497, 9.828], [-1.282, -4.281, 9.861], [-5.103, -2.035, 10.173], [-2.556, -2.03, 10.175], [-6.402, -7.731, 11.111], [-3.83, -3.694, 11.772], [-3.836, -0.32, 11.979], [-5.094, -5.934, 12.338], [-2.582, -5.939, 12.345], [-3.844, -8.526, 12.601], [-1.276, -1.735, 12.563], [-1.281, -4.389, 14.057], [-6.399, -7.839, 14.26], [-2.563, -10.189, 14.388], [-5.111, -10.188, 14.385], [-3.834, -2.411, 14.582], [-3.836, -5.799, 14.715], [-3.849, -8.359, 16.224], [-1.279, -1.557, 16.119], [-2.554, -3.9, 16.459], [-5.101, -3.899, 16.462], [-6.386, -6.301, 16.789], [-6.397, -9.817, 16.881]]}}], "notes_on_the_results": {"notes": ["the search could add or remove atoms at the chemical potentials given, as if from a reservoir, and the interface energy includes what that gained; had the two crystals been their only source, with pure elements left over, the same cells would give 2.91 J/m², or less if those elements reacted in turn"]}, "run_times": ["structure search with the learned potential PET-MAD, 2 runs (167 to 188 atoms): 839 to 1,330 s each on 16 vCPUs (AMD EPYC).", "r²SCAN relaxation in our DFT code, 2 runs (167 to 188 atoms): 412 to 428 s each on 16 vCPUs (Intel Xeon).", "r²SCAN single point in our DFT code (167 atoms): 1,147 s on 16 vCPUs (Intel Xeon).", "r²SCAN single point in our DFT code (188 atoms): 202 s on 16 vCPUs (Intel Xeon)."]}